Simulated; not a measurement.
{"formula": "La2AgZn16", "space_group": "R3m", "property": "electric field gradients and quadrupole couplings", "method": {"name": "r²SCAN", "program": "dft", "known_error": "In our tests on 74 crystals, 83 quadrupole couplings of various elements lay typically 10% from the measured ones, and within 25% four times in five, though small ones can be far off."}, "notes": ["The gradients are for atoms at rest. Vzz is the tensor's principal value of largest size. A coupling is the size of eQVzz/h, for the isotope's tabulated quadrupole moment Q (Stone, IAEA, INDC(NDS)-0833, 2021). A site's number counts its element's sites in the structure's order."], "caution": "Some of these results are doubtful; see the notes after them.", "values": {"sites": {"La1": {"Vzz_1e21_V_per_m2": -1.56, "asymmetry": 0.0, "Vzz_axis": "along c (towards a neighbouring Zn)", "isotope": "139La", "quadrupole_coupling_size_MHz": 7.78, "highest_NQR_line_MHz": 1.67}, "La2": {"Vzz_1e21_V_per_m2": -1.97, "asymmetry": 0.0, "Vzz_axis": "along c (towards a neighbouring Ag)", "isotope": "139La", "quadrupole_coupling_size_MHz": 9.79, "highest_NQR_line_MHz": 2.1}, "Ag": {"Vzz_1e21_V_per_m2": -0.86, "asymmetry": 0.0}, "Zn1": {"Vzz_1e21_V_per_m2": -1.91, "asymmetry": 0.0, "isotope": "67Zn", "quadrupole_coupling_size_MHz": 5.65, "highest_NQR_line_MHz": 1.69}, "Zn2": {"Vzz_1e21_V_per_m2": 1.24, "asymmetry": 0.58, "isotope": "67Zn", "quadrupole_coupling_size_MHz": 3.67, "highest_NQR_line_MHz": 1.04}, "Zn3": {"Vzz_1e21_V_per_m2": 1.53, "asymmetry": 0.9, "isotope": "67Zn", "quadrupole_coupling_size_MHz": 4.5, "highest_NQR_line_MHz": 1.21}, "Zn4": {"Vzz_1e21_V_per_m2": 1.25, "asymmetry": 0.18, "isotope": "67Zn", "quadrupole_coupling_size_MHz": 3.69, "highest_NQR_line_MHz": 1.1}, "Zn5": {"Vzz_1e21_V_per_m2": -3.38, "asymmetry": 0.52, "isotope": "67Zn", "quadrupole_coupling_size_MHz": 9.97, "highest_NQR_line_MHz": 2.85}}}, "structure": {"cell": {"a": 9.044, "c": 13.242}, "sites": [["La", "3a", 0, 0, 0], ["La", "3a", 0, 0, 0.3221], ["Ag", "3a", 0, 0, 0.5635], ["Zn", "3a", 0, 0, 0.7651], ["Zn", "9b", 0.1641, 0.8359, 0.1499], ["Zn", "9b", 0.1674, 0.8326, 0.494], ["Zn", "9b", 0.1692, 0.8308, 0.8391], ["Zn", "18c", 0, 0.2888, 0.6608]], "relaxed_in": "r²SCAN", "starting_structure": "a guess, made by putting other elements into another crystal's structure, and relaxing or resizing it with learned potentials"}, "ground_state": {"method": "r²SCAN", "program": "dft", "energy_above_hull_meV_per_atom": 1, "magnetic_order": "none"}, "notes_on_the_results": {"notes": ["At La1, a coarser mesh of k-points changes the gradient by 5%.", "At La2, a coarser mesh of k-points changes the gradient by 7%.", "At Ag, Zn1, Zn2, Zn3, Zn4 and Zn5, a coarser mesh of k-points may change the gradient by up to a quarter, or by 0.04 × 10²¹ V/m² where it is small.", "Where the asymmetry is near 1, Vzz's sign and axis say little."]}, "run_times": {"this_property": ["r²SCAN single point with electric field gradients, 2 runs (19 atoms): 60 s (400 k-points) and 67 s (720 k-points) on 16 vCPUs (Intel Xeon)."]}}